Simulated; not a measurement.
{"formula": "Yb5Ge3", "space_group": "P6_3/mcm", "property": "magnetic ground state among collinear orders", "method": {"name": "r²SCAN", "program": "dft", "known_error": "On compounds of Ce, Yb and the actinides in our tests, it told rightly whether a magnet has a net moment or is an antiferromagnet in 29 of 41, and gave moments to 30 of 43 that have no magnetic order. Its competing phases and elements may have used any of our builds. Put on one zero, their energies agreed within 0.13 meV per atom in nine of ten, but about one magnetic run in fifty ended in another state."}, "notes": ["The moments are spins alone, and a site's is that within a sphere whose radius is about 0.4 of its atom's shortest bond.", "A label such as Yb1 counts that element's sites, in the structure's order.", "The values with spin–orbit coupling rest on a further run, with no atom moved and the spins started along c. All the others leave it out.", "A real form can lie above another if it is made at high pressure or temperature. DFT can also misrank two forms, as r²SCAN puts rutile above anatase, and hcp Co above bcc.", "r²SCAN binds trivalent Yb too weakly, by about 0.6 eV for each Yb atom beyond its usual error, and divalent YbCl₂ by 0.4, in our tests against measurement. It also puts Yb's filled 4f levels too high, which narrows the gap of a compound of divalent Yb or closes it."], "caution": "Some of these results are doubtful; see the notes after them.", "structure": {"cell": {"a": 8.557, "c": 6.514}, "sites": [["Yb", "4d", "1/3", "2/3", 0], ["Yb", "6g", 0.2739, 0, 0.25], ["Ge", "6g", 0.622, 0, 0.25]], "relaxed_in": "r²SCAN", "starting_structure": "a measured one from the Crystallography Open Database"}, "values": {"magnetic_order": "ferrimagnetic", "kind_of_order_is_decided_in_this_method": false, "net_moment_μB_per_formula_unit": 1.38, "magnetisation_T": 0.078, "site_moments_μB": {"Yb1": 0.32, "Yb2": [0.34, -0.32]}, "spin_polarisation_at_fermi_level_percent": -73, "with_spin_orbit": {"sizes_of_spin_moments_μB": {"Yb": 0.21}, "net_spin_moment_μB_per_formula_unit": 1.11}, "without_it_on_the_same_k_points": {"sizes_of_spin_moments_μB": {"Yb": 0.32}, "net_spin_moment_μB_per_formula_unit": 1.34}, "list_of_orders": [{"order": "the ground state's order (spins opposed in 1/6 of the Yb1–Yb2 pairs at 3.54 Å and 1/3 of the Yb2–Yb2 pairs at 4.06 Å)", "energy_meV_per_magnetic_atom": -1.8}, {"order": "spins opposed in 1/3 of the Yb1–Yb2 pairs at 3.54 Å and 1/3 of the Yb2–Yb2 pairs at 4.06 Å", "energy_meV_per_magnetic_atom": -0.7}, {"order": "spins opposed in 1/3 of the Yb1–Yb2 pairs at 3.54 Å and 2/3 of the Yb2–Yb2 pairs at 4.06 Å", "energy_meV_per_magnetic_atom": -0.5}, {"order": "parallel spins", "energy_meV_per_magnetic_atom": 0}]}, "ground_state": {"method": "r²SCAN", "program": "dft", "energy_above_hull_meV_per_atom": 17}, "notes_on_the_results": {"notes": ["By their coarse meshes of k-points, the list's energies can be several meV off.", "The polarisation is averaged over about 0.1 eV, and is negative since it favours the minority spin.", "The crystal lies 17 meV per atom above another structure of this formula, one built by analogy with a form of Yb₅Sn₃, in space group I4/mcm.", "The magnetic order is undecided, since the lowest states are too close to rank with confidence. One of them has a net moment of 1.7 μB per formula unit, and the values are for another. Spins are parallel out to 3.26 Å, and opposed in 1/6 of the Yb1–Yb2 pairs at 3.54 Å and in 1/3 of the Yb2–Yb2 pairs at 4.01 Å. DFT often gives a metal weak moments that the real one lacks, so this one's may not be real.", "This is the lowest state found from 13 collinear starts. The list's distances and energies, per Yb, are from rougher runs with fewer k-points, on the structure relaxed from parallel spins. With the full k-points, and relaxed only where that promised a gain, this state lies 1.2 meV per Yb below parallel spins. Relaxing this order promised next to no gain, so its structure is the one to which the parallel start relaxed. The list leaves out further states, from −0.4 up.", "Spin–orbit coupling takes the ground state's density of states at the Fermi level from 2.69 to 4.58 per eV per atom. So large a change may come from a sharp peak, and is then unreliable."]}}